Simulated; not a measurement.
{"formula": "Pt6GaBi", "space_group": "P4/mmm", "property": "band gap", "method": {"name": "HSE06, without phonons or spin–orbit coupling, but for the values that name the coupling", "program": "dft", "known_error": "In our tests HSE06 closed several narrow gaps, of up to 0.3 eV, and an optical one of 0.75 eV. A zero can also be false where the real crystal has a lower symmetry."}, "structure": {"cell": {"a": 4.036, "c": 7.998}, "sites": [["Pt", "1a", 0, 0, 0], ["Pt", "1b", 0, 0, 0.5], ["Pt", "4i", 0, 0.5, 0.2313], ["Ga", "1c", 0.5, 0.5, 0], ["Bi", "1d", 0.5, 0.5, 0.5]], "relaxed_in": "r²SCAN", "starting_structure": "a calculated one from the Alexandria database"}, "values": {"band_gap_eV": 0.0, "band_gap_with_spin_orbit_eV": 0.0}, "ground_state": {"method": "r²SCAN", "program": "dft", "energy_above_hull_meV_per_atom": 72, "band_gap_eV": 0.0, "band_gap_with_spin_orbit_eV": 0.0, "magnetic_order": "none"}, "notes_on_the_results": {"notes": ["When HSE06 is made self-consistent with spin–orbit coupling, there is still no gap."]}, "run_times": {"this_property": ["HSE06 single point with band energies (8 atoms, 128 k-points, bands at 6 k-points): 14 s on 16 vCPUs (AMD EPYC).", "r²SCAN+SOC single point with band energies (8 atoms, 192 k-points, with a search for the band edges over many further k-points): 22 s on 16 vCPUs (Intel Xeon).", "HSE06+SOC single point with band energies (8 atoms, 128 k-points, bands at 2 k-points): 57 s on 32 vCPUs (AMD EPYC).", "Together these used 40 vCPU-minutes."]}}